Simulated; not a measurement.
{"formula": "MgTa2O6", "space_group": "P4_2/mnm", "property": "point defect", "of": {"defect": "Cr on Mg's site"}, "method": {"name": "r²SCAN supercell at one k-point, searched from several starting structures in PBEsol, corrected for its size, and set against HSE06's band edges", "program": "VASP 6.6.1, with our DFT code for the band edges and the permittivity, and pydefect 0.10.1 for the correction", "known_error": "Twenty-nine levels of Ti to Cu, nearly all in tetrahedral semiconductors, were 0.2 eV from measured ones on average, but both in gaps of over 3.5 eV were 0.8 too high; formation energies were 0.5 eV off for Schottky and Frenkel pairs, nearly all in halides, and a like calculation of neutral oxygen vacancies was 0.8 eV off."}, "notes": ["Charges from +4 to −2 were calculated, in a supercell of 90 atoms whose images lie 10.3 Å apart. There, at one mean-value k-point, away from Γ, VASP relaxed 45 defect structures with PBEsol, and then, with r²SCAN, the best at each charge that the defect held. A relaxation stops, often at its first step in the second functional, once it is predicted to gain under 4 meV more in the first or 8 meV in the second, and that gain is counted. One that runs out of steps may have up to 50 meV left. The size correction (after Kumagai and Oba) uses a static permittivity of 31 to 32 by axis.", "The remaining notes are on the crystal's structure and ground state.", "A real form can lie above another if it is made at high pressure or temperature. DFT can also misrank two forms, as r²SCAN puts rutile above anatase, and hcp Co above bcc.", "In a wide-gap oxide of Ti, V, Nb, Ta, Mo or W, the gap in r²SCAN is typically 0 to 15% below the measured edge of absorption, by our tests."], "caution": "Some of these results are doubtful; see the notes after them.", "structure": {"cell": {"a": 4.724, "c": 9.191}, "sites": [["Mg", "2a", 0, 0, 0], ["Ta", "4e", 0, 0, 0.3322], ["O", "4f", 0.3106, 0.3106, 0], ["O", "8j", 0.2977, 0.2977, 0.3244]], "relaxed_in": "r²SCAN", "starting_structure": "a measured one from the Crystallography Open Database"}, "values": {"host_band_gap_eV": 4.4, "stable_charges": [4, 3, 2, 1, 0], "transition_levels": [{"charges": "+4/+3", "above_valence_band_eV": 0.46, "below_conduction_band_eV": 3.94}, {"charges": "+3/+2", "above_valence_band_eV": 0.89, "below_conduction_band_eV": 3.52}, {"charges": "+2/+1", "above_valence_band_eV": 1.24, "below_conduction_band_eV": 3.16}, {"charges": "+1/0", "above_valence_band_eV": 3.95, "below_conduction_band_eV": 0.45}], "formation_energy_with_fermi_level_at_valence_band_top_eV": {"+4": -6.26, "+3": -5.8, "+2": -4.92, "+1": -3.67, "0": 0.28}, "formation_energy_with_fermi_level_in_mid_gap_eV": -1.47, "growth_for_these_energies": {"favours_the_defect": "most", "chemical_potentials_from_elements_at_0_K_eV": {"Cr": 0.0, "Mg": -2.46}, "in_equilibrium_with": ["elemental Cr", "solid Ta₂O₅ (structure by analogy)", "solid CrTaO₄ from the Materials Project"]}, "unpaired_electrons": {"+4": 0, "+3": 1, "+2": 2, "+1": 3, "0": 4}, "capture_of_a_carrier": {"charge_before": 2, "captures": "electron", "zero_phonon_line_eV": 3.16, "relaxation_energy_eV": 0.9, "mean_phonon_energy_meV": 76, "huang_rhys_factor": 11.8, "classical_barrier_to_nonradiative_capture_eV": 1.41, "emission_peak_if_radiative_eV": 2.26, "emission_width_at_300_K_eV": 0.65}}, "ground_state": {"method": "r²SCAN", "program": "our DFT code", "energy_above_hull_meV_per_atom": 6, "magnetic_order": "none"}, "notes_on_the_results": {"notes": ["Aligned by the mean electrostatic potential, HSE06's valence-band top lies 0.72 eV below r²SCAN's, and its conduction-band bottom 0.31 eV above r²SCAN's, whose gap is 3.37 eV with the supercell's settings. These values leave out spin–orbit coupling, which hardly changes the ground state's gap. Unless it is said below, a deep level stays put while those edges move, so its depth changes by that edge's shift.", "At a charge of +4, it has 6 O at 1.77 to 2.06 Å, where Mg had 6 O at 2.08 to 2.11 Å. At a charge of +3, with one unpaired electron and 78% of the atoms' spin on one Cr, it has 6 O at 1.72 to 2.21 Å, where Mg had 6 O at 2.08 to 2.11 Å. At a charge of +2, with two unpaired electrons and 88% of the atoms' spin on one Cr, it has 6 O at 1.90 to 1.99 Å, where Mg had 6 O at 2.08 to 2.11 Å. At a charge of +1, with three unpaired electrons and 96% of the atoms' spin on one Cr, it has 6 O at 2.01 Å, where Mg had 6 O at 2.08 to 2.11 Å. At a charge of 0, with four unpaired electrons and 83% of the atoms' spin on one Cr, it has 6 O at 2.03 to 2.07 Å, where Mg had 6 O at 2.08 to 2.11 Å.", "At a charge of +2 the defect can capture an electron from the conduction-band bottom, which frees 3.16 eV. The atoms then move, by 1.4 amu^½ Å in mass-weighted distance, and give 0.90 eV to phonons, so the emission peaks at 2.26 eV. Of that relaxation, 0.30 eV is the correction for the cell's size, mostly for the ions' polarisation beyond it. The motion and its forces are only those within the cell. By the forces that set off that motion, the phonons' mean energy is 76 meV, and so the Huang–Rhys factor is 12. That makes the band 0.62 eV wide at half its height in the cold, and 0.65 eV at 300 K. The two states' parabolas cross 1.4 eV up, which is the classical barrier to capture without light. Any error in HSE06's gap passes into these energies. Stiff modes rule the phonons' mean energy, so the Huang–Rhys factor is a lower bound. This isn't the light of a transition within Cr's own d or f shells, which wasn't calculated. The electron is taken from its band's edge, though by this method it first traps itself in this crystal, by 0.30 eV, which would lower the zero-phonon line by as much. In our tests in GaN, this method's emission peaks were 0.15 to 0.9 eV too low.", "At a charge of +2 and 0 at least one starting structure didn't settle, or rearranged the whole cell, and is left out. Where Cr has a partly filled d or f shell, its levels are less sure, since r²SCAN misplaces such a shell.", "With the Fermi level at the valence-band top, the formation energy is 10.14 eV at a charge of −2. By these runs that charge is never stable, and in a larger cell the defect may not keep it.", "O₂ is taken as no richer than at 1000 K and 1 bar, and all else is at 0 K. With the Fermi level less than 3.67 eV above the valence-band top its energy is below zero, so it would form until it had pushed the Fermi level back.", "The level (+4/+3) lies inside r²SCAN's own valence band, and would leave the gap if it moved with that edge to HSE06's. By this method, the last hole at a charge of +4 is bound hardly more deeply, if at all, than one that traps itself in the perfect crystal, which gains 0.43 eV with its self-interaction avoided. So it may belong or pass to the host, and that charge may not be stable. Only the nearest neighbours are listed, so longer bonds may be left out. In such a compound of Ta, HSE06's gap may be too wide as well as too narrow, and the levels' depths err with it. The edges' error also passes into the formation energies of charged states, and of those with a shallow or localised carrier.", "The remaining notes are on the crystal's structure and ground state.", "The crystal lies 6 meV per atom above another structure of this formula, one built by analogy with a form of CdTa₂O₆, in space group Pbcn."]}, "run_times": {"this_property": ["Our DFT code, r²SCAN single point (18 atoms, 75 k-points): 5 s on 4 vCPUs (Intel Xeon 6975P-C).", "Our DFT code, HSE06 single point with band energies (18 atoms, 32 k-points, bands at 1 k-point): 23 s on 16 vCPUs (AMD EPYC).", "Our DFT code, r²SCAN single point with band energies (18 atoms, 108 k-points, bands at 4 k-points): 11 s on 4 vCPUs (AMD EPYC).", "Our DFT code, r²SCAN DFPT Γ-point phonons, permittivity and Born charges with their ground state (18 atoms, 75 k-points, further k-points of its own for the field's response): 22 s on 16 vCPUs (AMD EPYC).", "pydefect, finite-size charge corrections, 37 runs: 2 to 4 s each on 4 vCPUs, summing to 92 s.", "Its runs, timed or not, include those on the perfect crystal, and any on an element, but not those behind its hull of competing phases."]}}